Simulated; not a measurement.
{"formula": "La6Mg5Zn", "space_group": "Cmmm", "property": "plasma frequency and Fermi velocity", "method": {"name": "r²SCAN", "program": "The DFT code and BoltzTraP2 26.3.1", "known_error": "In our tests on 28 metals, its plasma frequencies missed the measured ones by 13% in the median and were mostly too high, most of all in the magnets Fe and FeSn, at 1.7 and 2.6 times the measured."}, "notes": ["BoltzTraP2 interpolated the bands from 1734 irreducible k-points. The sums over the Fermi surface are at 300 K, without spin–orbit coupling. The plasma frequency is Drude's, unscreened. All electrons are taken to have one mean free path λ, which isn't calculated. Correlations that make electrons heavier are left out."], "structure": {"cell": {"a": 5.554, "b": 16.699, "c": 7.908}, "sites": [["La", "4k", 0, 0, 0.2647], ["La", "8n", 0, 0.339, 0.2578], ["Mg", "2b", 0.5, 0, 0], ["Mg", "4i", 0, 0.1692, 0], ["Mg", "4j", 0, 0.1734, 0.5], ["Zn", "2c", 0.5, 0, 0.5]], "relaxed_in": "r²SCAN", "starting_structure": "a calculated one from the Alexandria database"}, "values": {"plasma_frequency_eV": 2.8, "rms_fermi_velocity_1e5_m_per_s": 2.95, "resistivity_times_mean_free_path_1e-16_ohm_m2": 20.6, "lowest_plasma_frequency_eV": 2.56, "highest_plasma_frequency_eV": 3.18, "resistivity_times_mean_free_path_along_best_axis_1e-16_ohm_m2": 18.3, "resistivity_times_mean_free_path_along_worst_axis_1e-16_ohm_m2": 22.0}, "ground_state": {"method": "r²SCAN", "program": "dft", "energy_above_hull_meV_per_atom": 11, "magnetic_order": "none"}, "notes_on_the_results": {"notes": ["The plasma frequency is 3.18 eV along c, 2.63 along a and 2.56 along b, with a root mean square of 2.80. On their own k-mesh, these sums have 1.05 states per eV and atom at the Fermi level.", "The resistivity times λ is 18.3 × 10⁻¹⁶ Ω m² along c, 21.9 along b and 22.0 along a, with a harmonic mean of 20.6."]}, "run_times": {"this_property": ["r²SCAN single point with band energies, 9 runs (12 atoms, 144 k-points): from 10 s (bands at 45 k-points) to 94 s (bands at 1,734 k-points) on 16 vCPUs (AMD EPYC), summing to 5.3 min.", "BoltzTraP2, band interpolation and Boltzmann transport, 5 runs (12 atoms): from 3 s (10 bands, 45 irreducible k-points) to 19 s (11 bands, 1,734 irreducible k-points) on 4 vCPUs (AMD EPYC), summing to 33 s.", "Together these used 88 vCPU-minutes."]}}